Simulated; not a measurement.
{"formula": "Mg2PtBi", "space_group": "P4/mmm", "property": "plasma frequency and Fermi velocity", "method": {"name": "r²SCAN", "program": "The DFT code and BoltzTraP2 26.3.1", "known_error": "In our tests on 28 metals, its plasma frequencies missed the measured ones by 13% in the median and were mostly too high, most of all in the magnets Fe and FeSn, at 1.7 and 2.6 times the measured."}, "notes": ["BoltzTraP2 interpolated the bands from 228 irreducible k-points. The sums over the Fermi surface are at 300 K, without spin–orbit coupling. The plasma frequency is Drude's, unscreened. All electrons are taken to have one mean free path λ, which isn't calculated. Correlations that make electrons heavier are left out."], "structure": {"cell": {"a": 3.254, "c": 7.947}, "sites": [["Mg", "2g", 0, 0, 0.1862], ["Pt", "1c", 0.5, 0.5, 0], ["Bi", "1d", 0.5, 0.5, 0.5]], "relaxed_in": "r²SCAN", "starting_structure": "a calculated one from the Alexandria database"}, "values": {"plasma_frequency_eV": 7.57, "rms_fermi_velocity_1e5_m_per_s": 11.2, "resistivity_times_mean_free_path_1e-16_ohm_m2": 10.5, "lowest_plasma_frequency_eV": 6.56, "highest_plasma_frequency_eV": 8.02, "resistivity_times_mean_free_path_along_best_axis_1e-16_ohm_m2": 9.58, "resistivity_times_mean_free_path_along_worst_axis_1e-16_ohm_m2": 13.0}, "ground_state": {"method": "r²SCAN", "program": "dft", "energy_above_hull_meV_per_atom": 104, "magnetic_order": "none"}, "notes_on_the_results": {"notes": ["The plasma frequency is 8.02 eV in the ab plane and 6.56 along c, with a root mean square of 7.57. On their own k-mesh, these sums have 0.37 states per eV and atom at the Fermi level.", "The resistivity times λ is 9.58 × 10⁻¹⁶ Ω m² in the ab plane and 13.0 along c, with a harmonic mean of 10.5."]}, "run_times": {"this_property": ["r²SCAN single point with band energies, 3 runs (4 atoms, 576 k-points): from 12 s (bands at 92 k-points) to 17 s (bands at 228 k-points) on 4 vCPUs, summing to 43 s.", "BoltzTraP2, band interpolation and Boltzmann transport, 2 runs (4 atoms, 3 bands): 8 s (228 irreducible k-points) and 10 s (92 irreducible k-points) on 4 vCPUs (Intel Xeon).", "Together these used 4.1 vCPU-minutes."]}}